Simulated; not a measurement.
{"formula": "CaCr2S4", "space_group": "Imma", "property": "refractive index and optical absorption", "method": {"name": "r²SCAN by independent particles, moved to HSE06's gap, without excitons, local fields, phonons or spin–orbit coupling", "program": "dft", "known_error": "We have no test on magnets, and in our tests on 54 other crystals with direct gaps over 1.2 eV, it missed the refractive index measured below the gap by 3% on average."}, "notes": ["In a magnet one shift for all transitions is crude, and those within an ion's own shell, which colour many such crystals, are missing.", "HSE06 can open a false gap in a magnetic chalcogenide, pnictide or intermetallic compound of V, Cr, Fe, Co or Ni that is really a metal, or make a real gap far too wide: in one of our tests three times the measured one.", "The onsets share the error of HSE06's gap. In our tests on 44 magnetic insulators of 3d metals, HSE06 missed the measured gap, mostly an edge of absorption, by 0.7 eV on average, and was usually too wide.", "The remaining notes are on the crystal's structure and ground state.", "r²SCAN can choose the wrong magnetic order, or give one to a crystal that really has none."], "caution": "Some of these results are doubtful; see the notes after them.", "structure": {"cell": {"a": 7.258, "b": 7.403, "c": 10.183}, "sites": [["Ca", "4a", 0, 0, 0], ["Cr", "4b", 0, 0, 0.5], ["Cr", "4c", 0.25, 0.25, 0.25], ["S", "8h", 0, 0.0277, 0.2642], ["S", "8i", 0.2209, 0.25, 0.4905]], "relaxed_in": "r²SCAN", "starting_structure": "a calculated one from the Alexandria database"}, "values": {"refractive_index_at_long_wavelengths": 2.7, "electronic_permittivity": 7.26, "refractive_index_at_589_nm": 3.11, "refractive_index_at_589_nm_by_polarisation": {"along a": 3.15, "along b": 3.14, "along c": 3.06}, "birefringence_at_long_wavelengths": 0.038, "birefringence_at_589_nm": 0.089, "abbe_number": null, "onset_of_direct_absorption_at_1_per_μm_eV": 2.19, "onset_above_band_gap_eV": 0.35, "onset_of_direct_absorption_at_10_per_μm_eV": 2.44, "direct_absorption_at_589_nm_per_μm": 0.048, "efficiency_of_an_ideal_solar_cell_0.5_μm_thick_by_direct_absorption_percent": 15.4}, "ground_state": {"method": "r²SCAN", "program": "dft", "energy_above_hull_meV_per_atom": 51, "magnetic_order": "ferromagnetic"}, "notes_on_the_results": {"notes": ["Every transition is moved up by 0.77 eV, which makes the least direct gap 2.02 eV, as in HSE06. The band gap in HSE06 is 1.84 eV, and without a phonon or the flip of a spin nothing is absorbed between the two.", "The transition across r²SCAN's least direct gap, at Γ, is weak: its Kane energy 2|p|²/m is 0.06 eV, as a mean over polarisations (0.00 along a, 0.18 along b and 0.00 along c). The first transition at that point whose mean Kane energy is 1 eV or more lies 0.96 eV higher.", "Some polarisation reaches 1 per μm at 2.17 eV, and at 2.34 eV all of them do, a spread of 0.17 eV. By axis, it is first reached at 2.19 eV along a, 2.17 eV along b and 2.34 eV along c.", "Up to 9 eV, the mean ε₂, smoothed by 0.1 eV, has peaks of 7.5 at 3.8 eV, 8.2 at 5.5 eV and 6.7 at 6.3 eV.", "Light of 589 nm lies above the direct gap, so the index there is the real part of a complex one, which we haven't tested and which can change fast with the wavelength. The mean index rises by 0.2257 from 656 to 486 nm, for an Abbe number of 9.4, which doesn't count, since the crystal absorbs at or near those wavelengths.", "Sunlight (AM1.5G) offers 18.6 mA/cm² above the band gap of 1.84 eV, of which a film 500 nm thick on a mirror, with no reflection at its front, absorbs 11.0 by direct transitions. With only the radiative loss of a perfect absorber with that gap, a film's efficiency would be 15.4%.", "The remaining notes are on the crystal's structure and ground state.", "The gap depends on the magnetic order: on the k-points of the final runs in r²SCAN, an order with opposed spins at +12.1 meV per Cr has a gap about 0.4 eV wider than the given order's.", "Without a U, the gap in r²SCAN of a compound with moments on an open d shell can be several times too narrow."]}, "run_times": {"this_property": ["HSE06 single point with band energies (14 atoms, 3×3×3 k-mesh, bands at 7 k-points, spin-polarised): 34 s on 16 vCPUs (AMD EPYC).", "r²SCAN single point with independent-particle optics (14 atoms, 192 k-points, 48-point k-mesh for the optics, 152 bands, k·p interpolation between the k-points, spin-polarised): 60 s on 16 vCPUs (AMD EPYC).", "r²SCAN single point with independent-particle optics (14 atoms, 192 k-points, 1 k-point for the optics, 50 empty bands, spin-polarised): 30 s on 16 vCPUs (AMD EPYC).", "Together these used 33 vCPU-minutes."]}}